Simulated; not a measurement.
{"formula": "Ca4MgZnIn2", "space_group": "R-3m", "property": "Bader charges", "method": {"name": "r²SCAN, with Bader's analysis of the density", "program": "our DFT code", "known_error": "In our tests on over 100 crystals, our DFT code's and VASP's mean charges of an element differed by 0.01 e in the median, and by about 0.3 e at most, in perchlorates, where our DFT code's match a calculation with all the electrons."}, "notes": ["A Bader charge is not an oxidation state: in a salt it's usually smaller, and in an alloy it also counts how the atoms share the space.", "Our own script averages the atoms' charges, and gives any maximum of the density on a bond between two like atoms of a non-metal or metalloid to those atoms.", "Electrons between the atoms, as in an electride, count as an atom's unless the density has a maximum there."], "values": {"mean_charges_e": {"Ca": 1.29, "Mg": 0.09, "Zn": -1.14, "In": -2.05}, "mean_basin_volumes_Å3": {"Ca": 16.0, "Mg": 25.2, "Zn": 34.3, "In": 49.1}}, "structure": {"cell": {"a": 5.394, "c": 26.389}, "sites": [["Ca", "6c", 0, 0, 0.1295], ["Ca", "6c", 0, 0, 0.3804], ["Mg", "3a", 0, 0, 0], ["Zn", "3b", 0, 0, 0.5], ["In", "6c", 0, 0, 0.2552]], "relaxed_in": "r²SCAN", "starting_structure": "a calculated one from the Alexandria database"}, "ground_state": {"method": "r²SCAN", "program": "our DFT code", "energy_above_hull_meV_per_atom": 5, "magnetic_order": "none"}, "run_times": {"this_property": ["Our DFT code, r²SCAN single point with Bader charges (8 atoms, 500 k-points): 19 s on 4 vCPUs (AMD EPYC)."]}}